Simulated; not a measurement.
{"formula": "La2O2(SO4)", "space_group": "C2/c", "property": "relaxed structure and ground state", "method": {"name": "r²SCAN+rVV10", "program": "dft", "in_general": "The crystal is relaxed with density functional theory in a plane-wave PAW code, using r²SCAN+rVV10, with spin. That is r²SCAN, a meta-GGA functional, with the nonlocal rVV10 term for dispersion forces. DFT starts from a learned potential's guess (PET-MAD or PET-OMat) where that lies near the starting structure, and from the starting structure too where the guess goes far. A few collinear magnetic orders are tried wherever a moment survives, and the relaxation keeps the starting symmetry unless such an order lowers it. All this is at 0 K, for perfectly ordered crystals, without zero-point energy, spin–orbit coupling or a Hubbard U."}, "values": {"volume_Å3_per_atom": 13.59, "density_g_per_cm3": 5.51, "formation_energy_eV_per_atom": -3.018, "cohesive_energy_eV_per_atom": 6.2, "band_gap_eV": 5.28, "least_direct_gap_eV": 5.49, "magnetic_order": "none"}, "structure": {"cell": {"a": 14.352, "b": 4.27, "c": 8.349, "beta": 107.02}, "sites": [["La", "8f", 0.167, 0.0063, 0.0836], ["S", "4e", 0, 0.4434, 0.25], ["O", "8f", 0.0011, 0.2392, 0.3948], ["O", "8f", 0.0891, 0.3635, 0.793], ["O", "8f", 0.2471, 0.4867, 0.6235]], "relaxed_in": "r²SCAN+rVV10", "starting_structure": "a calculated one from the Materials Project", "before_relaxation": {"space_group": "C2/c", "cell": {"a": 14.371, "b": 4.28, "c": 8.373, "beta": 107.07}, "sites": [["La", "8f", 0.1673, 0.0059, 0.0836], ["S", "4e", 0, 0.442, 0.25], ["O", "8f", 0.0009, 0.2387, 0.3939], ["O", "8f", 0.0887, 0.3661, 0.7932], ["O", "8f", 0.2473, 0.4868, 0.6236]]}}, "notes_on_the_results": {"notes": ["Relaxed La₂O₂(SO₄): space group C2/c, 18 atoms in the primitive cell, 13.59 Å³ per atom, 5.51 g/cm³", "Neighbours: La has 8 O at 2.38 to 2.82 Å [1 more O at 3.39 Å]. S has 4 O (2 at 1.48 and 2 at 1.49 Å). O1 has 1 S at 1.49 Å and 2 La at 2.66 Å. O2 has 1 S at 1.48 Å and 2 La at 2.81 and 2.82 Å. O3 has 4 La (1 at 2.38, 2 at 2.40 and 1 at 2.43 Å). The shortest La–La distance is 3.73 Å.", "Formation energy: −3.018 eV per atom, from double hcp La (space group P6_3/mmc), orthorhombic S₈ (space group Fddd) and O₂ molecules.", "Magnetism: no moments survive from a start with parallel spins.", "Band gap (r²SCAN+rVV10): 5.28 eV, indirect, from a point near k = (0.55, 0.3, −0.4) to Γ. The least direct gap is 5.49 eV, at Γ. Here k is in the reciprocal axes of the conventional cell."]}, "run_times": {"this_calculation": ["r²SCAN+rVV10 single point (18 atoms, 36 k-points, spin-polarised): 34 s on 4 vCPUs (Intel Xeon).", "r²SCAN+rVV10 single point (18 atoms, 200 k-points): 11 s on 16 vCPUs (Intel Xeon).", "r²SCAN+rVV10 relaxation (18 atoms, 36 k-points, 7 steps): 6 s on 16 vCPUs (AMD EPYC).", "r²SCAN+rVV10 single point with band energies (18 atoms, 36 k-points, bands at 99 k-points): 11 s on 16 vCPUs (AMD EPYC).", "r²SCAN+rVV10 single point with band energies (18 atoms, 36 k-points, bands at 20 k-points): 28 s on 4 vCPUs (Intel Xeon).", "Together these used 12 vCPU-minutes."]}}